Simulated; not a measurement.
{"material": "amorphous Al₀.₉Mg₀.₁O₁.₄₅ on 4H-SiC", "family": "amorphous insulators on GaN and silicon carbide", "design": {"channel": "4H-SiC", "host": "Al", "guest": "Mg", "share": 0.1, "nitrogen": 0}, "what": "one cell of amorphous Al₀.₉Mg₀.₁O₁.₄₅", "formula": "Al46Mg5O74", "method": "Quenched from the melt with the learned potential PET-MAD, which also gave the vibrations, and relaxed with its cell in r²SCAN (our DFT code). The gap with vibrations is from one snapshot, so its difference from the gap at rest is noisy. A gap is at Γ. It passes over one filled level for every 20 anions, and up to as many empty ones that are spread over fewer than ten atoms. Our DFT code is version 0.2.0, and VASP is version 6.6.1, in our patched build r10. PET-MAD gives forces in two ways, as the gradient of its energy and by a quicker direct prediction, which needn't agree with it. This cell was quenched with the gradient, and the glasses in the method's own check against measurements with the direct forces. The optical permittivity is from r²SCAN in VASP.", "check_against_measurements": {"summary": "Barriers for holes were compared with 18 photoemission values from three groups, mostly of simple oxides on GaN. A change of insulator within one group's values was 0.63 eV off, against 1.03 eV for predicting no change, but among the metal oxides alone it was hardly better than predicting no change. Barriers for electrons failed the same check (1.6 eV off, no better than no change), and oxynitrides, the interface's own dipole and the other properties are unchecked.", "properties": {"barrier for holes": {"bar": "missed, with an error in a change of 0.63 eV, where 0.5 was allowed and predicting no change gives 1.03", "least_change_taken_as_resolved": "0.65 eV"}}, "failed": {"barrier for electrons": "an error in a change of 1.63 eV, against a bar of 0.50 and 1.60 for predicting no change"}}, "known_limit": "Against 12 measured cases on GaN and SiC, ten of this method's conduction edges were within about 0.8 eV, as often high as low. MgO's was about 3 eV too low, and that of an oxide of Al and Ti 1.5 eV too high. So a change in the barrier for electrons between insulators was no better than predicting none.", "caveats": ["By our own rule, a cell is partly crystallised if its cations' strongest Bragg peak is over half a perfect crystal's. Glassy ones have 0.15 to 0.4 of it, and some lie between.", "The hybrid's gaps of these glasses can miss those of real films by about 2 eV either way. Silica's is 9.9 eV against a measured 8.9 (Afanas'ev and Stesmans, 2000), and MgO's barriers on GaN are 2.3 eV for holes and 0.1 for electrons, against a measured 1.2 and 2.8 (Supardan and colleagues, 2019)."], "quench_ps": 13.8, "partly_crystallised": false, "density_g_cm3": 2.977, "optical_permittivity_zz": 2.71, "gap_ev": {"r2scan": 4.271, "hse06": 5.355, "dielectric_dependent_pbe0": 7.286, "dielectric_dependent_pbe0_with_vibrations": 6.952}, "cations": {"Al": {"anions_around": 4.37, "median_bond_angstrom": 1.801}, "Mg": {"anions_around": 5.0, "median_bond_angstrom": 2.043}}, "largest_force_left_ev_angstrom": 0.039, "structure_from_learned_potential": {"lattice_angstrom": [[11.259, 0.0, 0.0], [0.0, 11.259, 0.0], [0.0, 0.0, 11.259]], "sites_fractional": [["Al", 0.5252, 0.7785, 0.1592], ["O", 0.3423, 0.4614, 0.733], ["O", 0.1706, 0.2784, 0.7174], ["O", 0.4324, 0.8404, 0.5825], ["Al", 0.4101, 0.6867, 0.9722], ["O", 0.0261, 0.8056, 0.4811], ["O", 0.8195, 0.5733, 0.6311], ["Al", 0.4362, 0.5908, 0.7442], ["Mg", 0.967, 0.5533, 0.7288], ["Mg", 0.7842, 0.5278, 0.2476], ["Al", 0.835, 0.7961, 0.8532], ["O", 0.947, 0.7381, 0.7606], ["O", 0.8338, 0.348, 0.9993], ["Al", 0.1373, 0.269, 0.5384], ["O", 0.5559, 0.7414, 0.0113], ["Al", 0.488, 0.0124, 0.3392], ["O", 0.4107, 0.7395, 0.8193], ["O", 0.5933, 0.1181, 0.2841], ["O", 0.8789, 0.6638, 0.2024], ["O", 0.0449, 0.8168, 0.0912], ["O", 0.9402, 0.5224, 0.3995], ["Al", 0.257, 0.9233, 0.2613], ["O", 0.3364, 0.0605, 0.278], ["Al", 0.7954, 0.0366, 0.9909], ["O", 0.7196, 0.9311, 0.0842], ["Al", 0.7905, 0.7936, 0.1511], ["O", 0.5211, 0.6817, 0.4345], ["O", 0.0352, 0.9596, 0.6642], ["Al", 0.1745, 0.5528, 0.9429], ["O", 0.3908, 0.2314, 0.6319], ["Al", 0.705, 0.6072, 0.7272], ["Al", 0.8748, 0.1533, 0.5108], ["O", 0.6592, 0.7499, 0.2377], ["Al", 0.8088, 0.2769, 0.1385], ["Al", 0.3329, 0.0897, 0.5941], ["O", 0.4489, 0.4501, 0.4885], ["Al", 0.3233, 0.3075, 0.7506], ["Al", 0.3023, 0.3832, 0.1396], ["O", 0.6789, 0.2899, 0.7604], ["O", 0.3945, 0.6859, 0.1526], ["Al", 0.6846, 0.1388, 0.7319], ["Al", 0.8277, 0.5905, 0.4801], ["Al", 0.0197, 0.6668, 0.1438], ["O", 0.3322, 0.6531, 0.6278], ["O", 0.1246, 0.2686, 0.3701], ["Al", 0.0474, 0.7705, 0.6418], ["O", 0.2366, 0.1216, 0.9707], ["Al", 0.6446, 0.7696, 0.3911], ["O", 0.609, 0.2662, 0.4824], ["Al", 0.6059, 0.4154, 0.1128], ["O", 0.2731, 0.2345, 0.1657], ["O", 0.6789, 0.1046, 0.8913], ["O", 0.9835, 0.2566, 0.5512], ["O", 0.9113, 0.0108, 0.4593], ["Mg", 0.9666, 0.3432, 0.3683], ["O", 0.7253, 0.5272, 0.8601], ["Al", 0.0397, 0.2938, 0.807], ["O", 0.1995, 0.1156, 0.5191], ["Al", 0.3748, 0.728, 0.4791], ["O", 0.6907, 0.3457, 0.2259], ["O", 0.2836, 0.6116, 0.416], ["O", 0.2729, 0.9251, 0.1039], ["Al", 0.8943, 0.8647, 0.4112], ["O", 0.1313, 0.6698, 0.2501], ["Al", 0.9237, 0.0342, 0.745], ["O", 0.3052, 0.9901, 0.7119], ["Al", 0.1612, 0.9534, 0.7593], ["Al", 0.6136, 0.0432, 0.142], ["O", 0.7903, 0.751, 0.4516], ["O", 0.4538, 0.4062, 0.1172], ["O", 0.2394, 0.6981, 0.9754], ["O", 0.602, 0.915, 0.4269], ["O", 0.7439, 0.1429, 0.105], ["O", 0.698, 0.5344, 0.4128], ["O", 0.4199, 0.2739, 0.8717], ["O", 0.1188, 0.9433, 0.9047], ["O", 0.0684, 0.2926, 0.9668], ["O", 0.5702, 0.5753, 0.6554], ["O", 0.277, 0.4453, 0.9953], ["O", 0.0821, 0.6182, 0.5984], ["O", 0.0457, 0.5422, 0.04], ["Mg", 0.0842, 0.6319, 0.4205], ["Al", 0.7698, 0.3754, 0.8538], ["O", 0.9336, 0.3594, 0.1922], ["Al", 0.1763, 0.8434, 0.0081], ["Al", 0.6731, 0.2373, 0.3492], ["Al", 0.4382, 0.4093, 0.9538], ["O", 0.8243, 0.2253, 0.38], ["O", 0.3553, 0.2869, 0.3921], ["O", 0.1315, 0.5292, 0.798], ["Al", 0.3395, 0.8116, 0.7037], ["Al", 0.305, 0.4457, 0.4139], ["O", 0.6783, 0.5487, 0.1002], ["O", 0.005, 0.1386, 0.8251], ["O", 0.2026, 0.4209, 0.5355], ["O", 0.3226, 0.8192, 0.3543], ["O", 0.2719, 0.4755, 0.2572], ["O", 0.1104, 0.9717, 0.2904], ["O", 0.5093, 0.9276, 0.2028], ["O", 0.4724, 0.5523, 0.9032], ["O", 0.9673, 0.0562, 0.0647], ["Al", 0.6808, 0.6439, 0.9672], ["Al", 0.5553, 0.1991, 0.9321], ["O", 0.6981, 0.7399, 0.804], ["O", 0.8529, 0.9531, 0.8605], ["Al", 0.2833, 0.6397, 0.2582], ["O", 0.6026, 0.3427, 0.9754], ["Al", 0.5367, 0.9557, 0.5634], ["O", 0.9203, 0.3916, 0.7894], ["Al", 0.3309, 0.0971, 0.0879], ["Al", 0.5676, 0.5446, 0.4979], ["Al", 0.2117, 0.5363, 0.6546], ["Al", 0.0839, 0.1155, 0.9649], ["O", 0.1843, 0.8046, 0.713], ["O", 0.4381, 0.0539, 0.4854], ["O", 0.8108, 0.7367, 0.9989], ["O", 0.585, 0.0373, 0.6778], ["O", 0.4909, 0.1109, 0.051], ["Al", 0.9808, 0.3944, 0.0445], ["O", 0.8795, 0.8871, 0.2542], ["Al", 0.002, 0.9482, 0.1775], ["O", 0.8194, 0.1074, 0.6553], ["Al", 0.2525, 0.197, 0.3187], ["Al", 0.4635, 0.2919, 0.5051], ["Mg", 0.0834, 0.9891, 0.4762]]}, "structure_after_r2scan": {"lattice_angstrom": [[11.357, -0.102, 0.12], [-0.102, 11.059, 0.084], [0.12, 0.084, 11.314]], "sites_fractional": [["Al", 0.5262, 0.7825, 0.1558], ["O", 0.3369, 0.4624, 0.7472], ["O", 0.168, 0.2779, 0.7189], ["O", 0.4184, 0.8486, 0.5699], ["Al", 0.411, 0.6964, 0.9691], ["O", 0.0239, 0.8028, 0.4833], ["O", 0.816, 0.5723, 0.6277], ["Al", 0.4345, 0.5947, 0.744], ["Mg", 0.959, 0.547, 0.7283], ["Mg", 0.7427, 0.5512, 0.2414], ["Al", 0.8351, 0.7935, 0.8541], ["O", 0.9437, 0.733, 0.7609], ["O", 0.8425, 0.3653, 0.0064], ["Al", 0.138, 0.2665, 0.5399], ["O", 0.5538, 0.7553, 0.0058], ["Al", 0.4906, 0.0201, 0.3401], ["O", 0.4106, 0.7457, 0.8135], ["O", 0.5932, 0.1288, 0.2794], ["O", 0.8733, 0.6587, 0.2011], ["O", 0.0517, 0.8152, 0.0972], ["O", 0.9455, 0.5189, 0.4082], ["Al", 0.2602, 0.9253, 0.2593], ["O", 0.3382, 0.0538, 0.3028], ["Al", 0.8016, 0.0357, 0.9939], ["O", 0.722, 0.9314, 0.0907], ["Al", 0.7915, 0.794, 0.1497], ["O", 0.5197, 0.6819, 0.4375], ["O", 0.0356, 0.9599, 0.6646], ["Al", 0.1715, 0.5567, 0.9441], ["O", 0.3876, 0.2327, 0.6353], ["Al", 0.7039, 0.6066, 0.7256], ["Al", 0.873, 0.1515, 0.5109], ["O", 0.6567, 0.7442, 0.2375], ["Al", 0.8133, 0.283, 0.14], ["Al", 0.3336, 0.0893, 0.5942], ["O", 0.4455, 0.4485, 0.4943], ["Al", 0.3196, 0.3023, 0.7558], ["Al", 0.3048, 0.379, 0.1422], ["O", 0.6643, 0.2735, 0.7738], ["O", 0.393, 0.6902, 0.1468], ["Al", 0.6879, 0.1221, 0.7377], ["Al", 0.8268, 0.5856, 0.4764], ["Al", 0.0187, 0.6628, 0.1529], ["O", 0.3314, 0.6514, 0.629], ["O", 0.1318, 0.2687, 0.3716], ["Al", 0.0452, 0.7668, 0.6426], ["O", 0.2403, 0.1361, 0.9511], ["Al", 0.6431, 0.7718, 0.3903], ["O", 0.6104, 0.2776, 0.4817], ["Al", 0.6036, 0.4089, 0.1045], ["O", 0.277, 0.2235, 0.1649], ["O", 0.686, 0.0919, 0.8956], ["O", 0.9857, 0.2504, 0.5493], ["O", 0.9113, 0.0091, 0.4587], ["Mg", 0.9712, 0.3419, 0.3672], ["O", 0.7213, 0.5261, 0.8581], ["Al", 0.0364, 0.2993, 0.8074], ["O", 0.2017, 0.1125, 0.5223], ["Al", 0.3718, 0.7245, 0.4765], ["O", 0.6938, 0.3556, 0.2238], ["O", 0.28, 0.6068, 0.4196], ["O", 0.274, 0.9407, 0.1002], ["Al", 0.896, 0.8618, 0.4102], ["O", 0.1299, 0.6597, 0.2548], ["Al", 0.9262, 0.0348, 0.746], ["O", 0.3059, 0.989, 0.7137], ["Al", 0.1596, 0.9528, 0.7576], ["Al", 0.6147, 0.0504, 0.1375], ["O", 0.7865, 0.7502, 0.4483], ["O", 0.4533, 0.39, 0.0997], ["O", 0.2417, 0.7036, 0.9716], ["O", 0.6002, 0.9188, 0.4246], ["O", 0.7514, 0.1461, 0.1041], ["O", 0.6943, 0.5347, 0.4133], ["O", 0.4268, 0.281, 0.8696], ["O", 0.1235, 0.9462, 0.9049], ["O", 0.0695, 0.2952, 0.9635], ["O", 0.5686, 0.5769, 0.6568], ["O", 0.2713, 0.4493, 0.0018], ["O", 0.0828, 0.6133, 0.6037], ["O", 0.048, 0.5454, 0.0454], ["Mg", 0.0873, 0.6243, 0.4271], ["Al", 0.761, 0.3708, 0.8669], ["O", 0.9484, 0.3398, 0.1931], ["Al", 0.1794, 0.8478, 0.0093], ["Al", 0.6751, 0.2456, 0.3497], ["Al", 0.4192, 0.4177, 0.9461], ["O", 0.8221, 0.2269, 0.3838], ["O", 0.3591, 0.2846, 0.3909], ["O", 0.1235, 0.5215, 0.8036], ["Al", 0.3352, 0.8135, 0.6994], ["Al", 0.3071, 0.4425, 0.416], ["O", 0.6548, 0.5551, 0.0936], ["O", 0.0037, 0.1401, 0.826], ["O", 0.205, 0.418, 0.5397], ["O", 0.3185, 0.8057, 0.341], ["O", 0.2872, 0.4757, 0.2579], ["O", 0.1137, 0.9719, 0.2899], ["O", 0.5113, 0.932, 0.2046], ["O", 0.4738, 0.5593, 0.9026], ["O", 0.9743, 0.0554, 0.0642], ["Al", 0.6714, 0.649, 0.9601], ["Al", 0.5675, 0.2054, 0.9156], ["O", 0.6977, 0.7405, 0.8038], ["O", 0.8597, 0.9505, 0.8643], ["Al", 0.2841, 0.6457, 0.2618], ["O", 0.6308, 0.3339, 0.9767], ["Al", 0.5359, 0.9571, 0.5616], ["O", 0.9084, 0.3819, 0.7861], ["Al", 0.3343, 0.1043, 0.0633], ["Al", 0.5656, 0.5424, 0.5015], ["Al", 0.2091, 0.5319, 0.6601], ["Al", 0.0869, 0.1193, 0.9601], ["O", 0.1812, 0.803, 0.7103], ["O", 0.4514, 0.071, 0.4913], ["O", 0.8052, 0.7355, 0.9989], ["O", 0.5895, 0.0204, 0.6825], ["O", 0.4945, 0.1142, 0.0402], ["Al", 0.9886, 0.3936, 0.0503], ["O", 0.8833, 0.8842, 0.2539], ["Al", 0.0067, 0.9496, 0.1788], ["O", 0.8206, 0.1029, 0.6573], ["Al", 0.2562, 0.1911, 0.3219], ["Al", 0.4637, 0.2862, 0.5045], ["Mg", 0.0814, 0.9904, 0.4765]]}, "run_times": ["r²SCAN and HSE06 on the channel's crystal in our DFT code (8 atoms): 8 s on 16 vCPUs (Intel Xeon).", "melt and quench of the insulator on the channel with PET-MAD, 10 runs (300 atoms): 1,338 to 4,413 s each on 16 vCPUs (AMD EPYC).", "r²SCAN relaxation of the stack in our DFT code, 10 runs (396 atoms): 213 to 450 s each on 16 vCPUs (Intel Xeon).", "melt, quench and vibrations of the glass with PET-MAD, on its energy's gradient, 6 runs (125 atoms): 2,507 to 2,859 s each on 4 vCPUs (Intel Xeon).", "r²SCAN relaxation of the glass in our DFT code, 6 runs (125 atoms): 58 to 301 s each on 16 vCPUs (AMD EPYC, Intel Xeon).", "levels of the glass in our DFT code, once with HSE06 and twice with dielectric-dependent PBE0, 6 runs (125 atoms): 125 to 426 s each on 16 vCPUs (AMD EPYC, Intel Xeon)."]}